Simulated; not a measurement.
{"formula": "Rb2BaPt2(CN)8", "space_group": "P4/mmm", "property": "relaxed structure and formation energy", "method": {"name": "r²SCAN", "program": "dft", "known_error": "On compounds other than oxides and halides in our tests, it missed measured formation enthalpies by 0.06 eV per atom and volumes by 1.6% on average. Its competing phases and elements may have used one too. Put on one zero, their energies agreed within 0.13 meV per atom in nine of ten, but about one magnetic run in fifty ended in another state."}, "notes": ["A learned potential took the relaxation's first steps, and DFT finished it. No distortion of lower symmetry was looked for, except any that an order of spins or orbitals brings, so the crystal may be unstable against one.", "The values with spin–orbit coupling rest on a further run, with no atom moved. All the others leave it out.", "The hull is built from a list of measured and predicted phases of these elements, in the same method. Most of those were relaxed by a learned potential and then loosely by DFT, which in a few left the potential's cell as it was.", "In our tests the cohesive energies of 22 transition metals missed by 0.4 eV per atom on average, and a compound carries its elements' errors in proportion.", "Our list of phases has no other structure of this formula, so none was compared.", "The gap in r²SCAN is typically 20 to 30% too narrow, by our tests.", "With spin–orbit coupling a gap in r²SCAN is usually too narrow, so it needn't be nearer the real one than the gap without."], "values": {"formation_energy_eV_per_atom": -0.284, "energy_above_hull_meV_per_atom": 39, "cohesive_energy_eV_per_atom": 5.72, "band_gap_eV": 2.01, "gap_is_direct": true, "least_direct_gap_eV": 2.01, "density_g_per_cm3": 3.53, "volume_Å3_per_atom": 20.29, "magnetic_order": "none", "formation_energy_with_spin_orbit_eV_per_atom": -0.28, "band_gap_with_spin_orbit_eV": 1.86, "least_direct_gap_with_spin_orbit_eV": 1.86, "dimensions_of_bonding": 3, "is_polar": false, "nearest_neighbours_Å": {"C–N": 1.16, "Pt–C": 1.98, "Ba–N": 2.91, "Rb–N": 3.33}, "neighbours": {"Rb": "8 N at 3.33 Å and 8 C at 3.39 Å", "Ba": "8 N at 2.91 Å [BaN₈ cube]", "Pt": "4 C at 1.98 Å [PtC₄ square]", "C": "1 N at 1.16 Å, 1 Pt at 1.98 Å (N–C–Pt 180°) and 2 Rb at 3.39 Å", "N": "1 C at 1.16 Å, 1 Ba at 2.91 Å and 2 Rb at 3.33 Å"}, "shortest_distances_of_other_pairs_Å": {"Pt–Pt": 3.4}, "lowest_mixture_of_other_formulas": [{"formula": "Rb2Pt(CN)4", "space_group": "Imma", "share_of_atoms": 0.524, "formation_energy_eV_per_atom": -0.271, "structure_is_from": "the Materials Project"}, {"formula": "BaCN2", "space_group": "I4/mcm", "share_of_atoms": 0.191, "formation_energy_eV_per_atom": -0.941, "structure_is_from": "our own calculations"}, {"formula": "C", "share_of_atoms": 0.143}, {"formula": "N2", "space_group": "Pa-3", "share_of_atoms": 0.095, "formation_energy_eV_per_atom": -0.016, "structure_is_from": "the Materials Project"}, {"formula": "Pt", "share_of_atoms": 0.048}], "energy_above_that_mixture_meV_per_atom": 39}, "measured": ["Measured at 298 K: a = 7.788 Å and c = 6.971 Å (Zeitschrift für Kristallographie - New Crystal Structures 220, 528, 2005; COD 8102930). The relaxed volume is 0.8% larger. In the measured cell, the relaxed fractional coordinates put every atom within 0.02 Å of its measured place.", "Measured: volume 20.13 Å³/atom (298 K, diffraction)."], "structure": {"cell": {"a": 7.819, "c": 6.968}, "sites": [["Rb", "2e", 0, 0.5, 0.5], ["Ba", "1a", 0, 0, 0], ["Pt", "2h", 0.5, 0.5, 0.2443], ["C", "8r", 0.3211, 0.3211, 0.2414], ["N", "8r", 0.216, 0.216, 0.2383]], "relaxed_in": "r²SCAN", "before_relaxation": {"source": "a measured one from the Crystallography Open Database", "space_group": "P4/mmm", "cell": {"a": 7.788, "c": 6.971}, "sites": [["Rb", "2e", 0, 0.5, 0.5], ["Ba", "1a", 0, 0, 0], ["Pt", "2h", 0.5, 0.5, 0.2431], ["C", "8r", 0.3195, 0.3195, 0.24], ["N", "8r", 0.2168, 0.2168, 0.237]]}}, "notes_on_the_results": {"notes": ["The formation energy is relative to bcc Rb, bcc Ba, fcc Pt, graphite and N₂ molecules.", "The relaxed crystal is itself among the listed phases, one from the Materials Project, and the Materials Project or the COD lists a sample in its space group.", "No moments survive from a start with parallel spins.", "The band gap is direct, at Γ. The valence bands are as high at M, to within 0.01 eV."]}, "run_times": {"relaxation_and_ground_state": ["The learned potential PET-MAD, first guess at the structure, which DFT may not use (21 atoms): 11 s on 4 vCPUs (AMD EPYC).", "r²SCAN single point, 3 runs (21 atoms): from 9 s (96 k-points) to 19 s (24 k-points, spin-polarised) on 4 vCPUs, summing to 41 s.", "r²SCAN relaxation (21 atoms, 24 k-points, 5 steps): 15 s on 4 vCPUs (Intel Xeon 6975P-C).", "r²SCAN single point with band energies (21 atoms, 24 k-points, bands at 24 k-points): 7 s on 16 vCPUs (AMD EPYC).", "r²SCAN single point with band energies (21 atoms, 24 k-points, bands at 6 k-points): 9 s on 4 vCPUs (AMD EPYC).", "r²SCAN+SOC single point with band energies, 2 runs (21 atoms, 3×3×3 k-mesh): 13 s (bands at 9 k-points) and 16 s (with a search for the band edges over many further k-points) on 16 vCPUs (AMD EPYC).", "Together these used 15 vCPU-minutes."]}}